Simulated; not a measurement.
{"series": "A free film of tetragonal (P4₂/nmc) ZrO2 with (100) faces, 8 layers of cations thick, at its crystal's own lattice, with n × (H2O taken up) on each face of the cell", "what_changes": "the number n", "about": "These values are gathered from the members' own records, and the series may have further members that aren't given here. A pair of members is compared in the methods that have both. The methods disagree on it if two put it in opposite orders, each by more than any stated margin, and it's otherwise too close to tell if one is within that margin. Signs are counted likewise. A percentage is null where the mean size is within the margin. Agreement between methods doesn't show that they're right.", "quantities": [{"quantity": "the mean surface energy of its two faces, against free H2O at 0 K, in J/m²", "methods_and_checks": ["Single points, in VASP unless another code is named, on r²SCAN+rVV10 structures that the learned potential PET-MAD searched, at 0 K with static nuclei. One-shot HSE06 is HSE06's energy and levels on r²SCAN+rVV10's orbitals, without self-consistency. r²SCAN+rVV10's adsorption energies of water, with no vibrations, against 10 heats measured on oxides' powders: 39% off on average (our mark is 25%), and 10 are too large in size; the changes between them are 59% off (mark 50%), and 26 of 33 go the right way. This missed our marks. r²SCAN+rVV10's adsorption energies of water and ammonia, with no vibrations, against 6 from thermal desorption off single faces of TiO2 and MgO: 24% off on average (our mark is 25%), and 5 are too large in size; the changes between them are 40% off (mark 50%), and 6 of 6 go the right way. This met our marks. r²SCAN+rVV10's surface energies with water, against 7 measured on powders: 62% off on average (our mark is 25%), and 0 are too large in size; the changes between them are 92% off (mark 50%), and 13 of 17 go the right way. This missed our marks. A search with twice the effort, from another seed, found a lower form, by over 0.02 J/m², in 3 of 34 films with an ending or moved ions that keep their phase. The largest gain was 0.09 J/m², or 8% of their mean surface energy. The records give the forms so found, but a film with no such start may have missed as much."], "members": [{"member": "n = 1", "note": "A film that we count as having left this phase is 0.04 J/m² lower in r²SCAN+rVV10.", "r²SCAN+rVV10": 0.941, "r²SCAN": 0.753, "PBEsol": 0.681, "LDA": 0.763, "one-shot HSE06": 0.678}, {"member": "n = 2", "r²SCAN+rVV10": 0.314, "r²SCAN": 0.181, "PBEsol": 0.125, "LDA": 0.069, "one-shot HSE06": 0.177}, {"member": "n = 3", "note": "A film that we count as having left this phase is 0.03 J/m² lower in r²SCAN+rVV10. Some of its molecules are on no cation, and its levels depend on how those are turned, so they aren't compared.", "r²SCAN+rVV10": -0.115, "r²SCAN": -0.19, "PBEsol": -0.261, "LDA": -0.464, "one-shot HSE06": -0.131}, {"member": "n = 4", "note": "Some of its molecules are on no cation, and its levels depend on how those are turned, so they aren't compared.", "r²SCAN+rVV10": -0.483, "r²SCAN": -0.496, "PBEsol": -0.551, "LDA": -0.9, "one-shot HSE06": -0.362}, {"member": "n = 5", "note": "A film that we count as having left this phase is 0.01 J/m² lower in r²SCAN+rVV10. Some of its molecules are on no cation, and its levels depend on how those are turned, so they aren't compared.", "r²SCAN+rVV10": -0.789, "r²SCAN": -0.746, "PBEsol": -0.883, "LDA": -1.455, "one-shot HSE06": -0.561}], "agreement": {"margin": 0.02, "all methods": {"on_each_member's_sign": {"agree": 5, "disagree": 0}, "on_each_pair's_order": {"agree": 10, "disagree": 0}}, "r²SCAN against r²SCAN+rVV10": {"on_each_member's_sign": {"agree": 5, "disagree": 0}, "on_each_pair's_order": {"agree": 10, "disagree": 0}, "mean_difference": -0.0732, "mean_absolute_difference_as_percent_of_the_mean_size": 17.1, "mean_absolute_difference_in_changes_between_members_as_percent_of_their_mean_size": 13.7}, "PBEsol against r²SCAN+rVV10": {"on_each_member's_sign": {"agree": 5, "disagree": 0}, "on_each_pair's_order": {"agree": 10, "disagree": 0}, "mean_difference": -0.151, "mean_absolute_difference_as_percent_of_the_mean_size": 28.7, "mean_absolute_difference_in_changes_between_members_as_percent_of_their_mean_size": 11.3}, "LDA against r²SCAN+rVV10": {"on_each_member's_sign": {"agree": 5, "disagree": 0}, "on_each_pair's_order": {"agree": 10, "disagree": 0}, "mean_difference": -0.371, "mean_absolute_difference_as_percent_of_the_mean_size": 70.2, "mean_absolute_difference_in_changes_between_members_as_percent_of_their_mean_size": 27.0}, "one-shot HSE06 against r²SCAN+rVV10": {"on_each_member's_sign": {"agree": 5, "disagree": 0}, "on_each_pair's_order": {"agree": 10, "disagree": 0}, "mean_difference": -0.0134, "mean_absolute_difference_as_percent_of_the_mean_size": 29.0, "mean_absolute_difference_in_changes_between_members_as_percent_of_their_mean_size": 29.1}}}, {"quantity": "the film's energy over the compound's usual crystal, against free H2O at 0 K, in meV per cation", "methods_and_checks": ["Single points, in VASP unless another code is named, on r²SCAN+rVV10 structures that the learned potential PET-MAD searched, at 0 K with static nuclei. One-shot HSE06 is HSE06's energy and levels on r²SCAN+rVV10's orbitals, without self-consistency. r²SCAN+rVV10's adsorption energies of water, with no vibrations, against 10 heats measured on oxides' powders: 39% off on average (our mark is 25%), and 10 are too large in size; the changes between them are 59% off (mark 50%), and 26 of 33 go the right way. This missed our marks. r²SCAN+rVV10's adsorption energies of water and ammonia, with no vibrations, against 6 from thermal desorption off single faces of TiO2 and MgO: 24% off on average (our mark is 25%), and 5 are too large in size; the changes between them are 40% off (mark 50%), and 6 of 6 go the right way. This met our marks. r²SCAN+rVV10's surface energies with water, against 7 measured on powders: 62% off on average (our mark is 25%), and 0 are too large in size; the changes between them are 92% off (mark 50%), and 13 of 17 go the right way. This missed our marks. A search with twice the effort, from another seed, found a lower form, by over 0.02 J/m², in 3 of 34 films with an ending or moved ions that keep their phase. The largest gain was 0.09 J/m², or 8% of their mean surface energy. The records give the forms so found, but a film with no such start may have missed as much."], "members": [{"member": "n = 1", "note": "A film that we count as having left this phase is 0.04 J/m² lower in r²SCAN+rVV10.", "r²SCAN+rVV10": 335.6, "r²SCAN": 299.7, "PBEsol": 277.6, "LDA": 277.5, "one-shot HSE06": 294.5}, {"member": "n = 2", "r²SCAN+rVV10": 152.5, "r²SCAN": 132.5, "PBEsol": 115.1, "LDA": 74.9, "one-shot HSE06": 148.3}, {"member": "n = 3", "note": "A film that we count as having left this phase is 0.03 J/m² lower in r²SCAN+rVV10. Some of its molecules are on no cation, and its levels depend on how those are turned, so they aren't compared.", "r²SCAN+rVV10": 27.4, "r²SCAN": 24.2, "PBEsol": 2.6, "LDA": -80.6, "one-shot HSE06": 58.5}, {"member": "n = 4", "note": "Some of its molecules are on no cation, and its levels depend on how those are turned, so they aren't compared.", "r²SCAN+rVV10": -80.1, "r²SCAN": -65.1, "PBEsol": -82.2, "LDA": -208.0, "one-shot HSE06": -9.1}, {"member": "n = 5", "note": "A film that we count as having left this phase is 0.01 J/m² lower in r²SCAN+rVV10. Some of its molecules are on no cation, and its levels depend on how those are turned, so they aren't compared.", "r²SCAN+rVV10": -169.5, "r²SCAN": -138.1, "PBEsol": -179.1, "LDA": -370.0, "one-shot HSE06": -67.1}], "agreement": {"margin": 3.0, "all methods": {"on_each_member's_sign": {"agree": 4, "disagree": 1}, "on_each_pair's_order": {"agree": 10, "disagree": 0}}, "r²SCAN against r²SCAN+rVV10": {"on_each_member's_sign": {"agree": 5, "disagree": 0}, "on_each_pair's_order": {"agree": 10, "disagree": 0}, "mean_difference": -2.54, "mean_absolute_difference_as_percent_of_the_mean_size": 13.8, "mean_absolute_difference_in_changes_between_members_as_percent_of_their_mean_size": 13.6}, "PBEsol against r²SCAN+rVV10": {"on_each_member's_sign": {"agree": 4, "disagree": 0, "too_close_to_tell": 1}, "on_each_pair's_order": {"agree": 10, "disagree": 0}, "mean_difference": -26.4, "mean_absolute_difference_as_percent_of_the_mean_size": 17.2, "mean_absolute_difference_in_changes_between_members_as_percent_of_their_mean_size": 11.2}, "LDA against r²SCAN+rVV10": {"on_each_member's_sign": {"agree": 4, "disagree": 1}, "on_each_pair's_order": {"agree": 10, "disagree": 0}, "mean_difference": -114.0, "mean_absolute_difference_as_percent_of_the_mean_size": 74.8, "mean_absolute_difference_in_changes_between_members_as_percent_of_their_mean_size": 27.0}, "one-shot HSE06 against r²SCAN+rVV10": {"on_each_member's_sign": {"agree": 5, "disagree": 0}, "on_each_pair's_order": {"agree": 10, "disagree": 0}, "mean_difference": 31.8, "mean_absolute_difference_as_percent_of_the_mean_size": 32.6, "mean_absolute_difference_in_changes_between_members_as_percent_of_their_mean_size": 29.1}}}, {"quantity": "the film's gap, in eV", "methods_and_checks": ["Single points, in VASP unless another code is named, on r²SCAN+rVV10 structures that the learned potential PET-MAD searched, at 0 K with static nuclei. One-shot HSE06 is HSE06's energy and levels on r²SCAN+rVV10's orbitals, without self-consistency. The crystals' ionisation energies in HSE06, one-shot or self-consistent, against 9 from photoemission on oxides and GaN: 7% off on average (our mark is 10%), and 3 are too large in size; the changes between them are 71% off (mark 50%), and 24 of 27 go the right way. This missed our marks. A search with twice the effort, from another seed, found a lower form, by over 0.02 J/m², in 3 of 34 films with an ending or moved ions that keep their phase. The largest gain was 0.09 J/m², or 8% of their mean surface energy. The records give the forms so found, but a film with no such start may have missed as much. With hydrogen on the faces, the levels depend on which of several nearly tied arrangements is lowest. In 33 of our first 94 watered films with several forms, those within 0.1 eV of each other differed by over 0.5 eV in the vacuum's step, and by up to 1.9 eV, or 30% of an ionisation energy. One-shot gaps are wider than self-consistent ones by 10% in TiO2, 32% in CeO2, and within 5% of them in our other compounds that had both."], "members": [{"member": "n = 1", "note": "A film that we count as having left this phase is 0.04 J/m² lower in r²SCAN+rVV10.", "r²SCAN+rVV10": 4.47, "one-shot HSE06": 5.72}, {"member": "n = 2", "r²SCAN+rVV10": 4.54, "one-shot HSE06": 5.58}, {"member": "n = 3", "note": "A film that we count as having left this phase is 0.03 J/m² lower in r²SCAN+rVV10. Some of its molecules are on no cation, and its levels depend on how those are turned, so they aren't compared."}, {"member": "n = 4", "note": "Some of its molecules are on no cation, and its levels depend on how those are turned, so they aren't compared."}, {"member": "n = 5", "note": "A film that we count as having left this phase is 0.01 J/m² lower in r²SCAN+rVV10. Some of its molecules are on no cation, and its levels depend on how those are turned, so they aren't compared."}], "agreement": {"margin": 0.05, "one-shot HSE06 against r²SCAN+rVV10": {"on_each_member's_sign": {"agree": 2, "disagree": 0}, "on_each_pair's_order": {"agree": 0, "disagree": 1}, "mean_difference": 1.15, "mean_absolute_difference_as_percent_of_the_mean_size": 25.4, "mean_absolute_difference_in_changes_between_members_as_percent_of_their_mean_size": 300.0}}}, {"quantity": "the crystal's ionisation energy through the film's faces, as their mean, in eV", "methods_and_checks": ["Single points, in VASP unless another code is named, on r²SCAN+rVV10 structures that the learned potential PET-MAD searched, at 0 K with static nuclei. One-shot HSE06 is HSE06's energy and levels on r²SCAN+rVV10's orbitals, without self-consistency. The crystals' ionisation energies in HSE06, one-shot or self-consistent, against 9 from photoemission on oxides and GaN: 7% off on average (our mark is 10%), and 3 are too large in size; the changes between them are 71% off (mark 50%), and 24 of 27 go the right way. This missed our marks. A search with twice the effort, from another seed, found a lower form, by over 0.02 J/m², in 3 of 34 films with an ending or moved ions that keep their phase. The largest gain was 0.09 J/m², or 8% of their mean surface energy. The records give the forms so found, but a film with no such start may have missed as much. With hydrogen on the faces, the levels depend on which of several nearly tied arrangements is lowest. In 33 of our first 94 watered films with several forms, those within 0.1 eV of each other differed by over 0.5 eV in the vacuum's step, and by up to 1.9 eV, or 30% of an ionisation energy. One-shot gaps are wider than self-consistent ones by 10% in TiO2, 32% in CeO2, and within 5% of them in our other compounds that had both."], "members": [{"member": "n = 1", "note": "A film that we count as having left this phase is 0.04 J/m² lower in r²SCAN+rVV10.", "r²SCAN+rVV10": 6.76, "one-shot HSE06": 7.47}, {"member": "n = 2", "r²SCAN+rVV10": 5.62, "one-shot HSE06": 6.34}, {"member": "n = 3", "note": "A film that we count as having left this phase is 0.03 J/m² lower in r²SCAN+rVV10. Some of its molecules are on no cation, and its levels depend on how those are turned, so they aren't compared."}, {"member": "n = 4", "note": "Some of its molecules are on no cation, and its levels depend on how those are turned, so they aren't compared."}, {"member": "n = 5", "note": "A film that we count as having left this phase is 0.01 J/m² lower in r²SCAN+rVV10. Some of its molecules are on no cation, and its levels depend on how those are turned, so they aren't compared."}], "agreement": {"margin": 0.05, "one-shot HSE06 against r²SCAN+rVV10": {"on_each_member's_sign": {"agree": 2, "disagree": 0}, "on_each_pair's_order": {"agree": 1, "disagree": 0}, "mean_difference": 0.715, "mean_absolute_difference_as_percent_of_the_mean_size": 11.6, "mean_absolute_difference_in_changes_between_members_as_percent_of_their_mean_size": 0.9}}}, {"quantity": "the mean surface stress, in N/m", "methods_and_checks": ["Single points, in VASP unless another code is named, on r²SCAN+rVV10 structures that the learned potential PET-MAD searched, at 0 K with static nuclei. One-shot HSE06 is HSE06's energy and levels on r²SCAN+rVV10's orbitals, without self-consistency. It hasn't been checked against measurements. A search with twice the effort, from another seed, found a lower form, by over 0.02 J/m², in 3 of 34 films with an ending or moved ions that keep their phase. The largest gain was 0.09 J/m², or 8% of their mean surface energy. The records give the forms so found, but a film with no such start may have missed as much."], "members": [{"member": "n = 1", "note": "A film that we count as having left this phase is 0.04 J/m² lower in r²SCAN+rVV10.", "r²SCAN+rVV10": 0.18}, {"member": "n = 2", "r²SCAN+rVV10": 1.09}, {"member": "n = 3", "note": "A film that we count as having left this phase is 0.03 J/m² lower in r²SCAN+rVV10. Some of its molecules are on no cation, and its levels depend on how those are turned, so they aren't compared.", "r²SCAN+rVV10": 1.28}, {"member": "n = 4", "note": "Some of its molecules are on no cation, and its levels depend on how those are turned, so they aren't compared.", "r²SCAN+rVV10": 0.92}, {"member": "n = 5", "note": "A film that we count as having left this phase is 0.01 J/m² lower in r²SCAN+rVV10. Some of its molecules are on no cation, and its levels depend on how those are turned, so they aren't compared.", "r²SCAN+rVV10": -1.5}]}]}